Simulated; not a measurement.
{"formula": "LaSbF8", "space_group": "P2_1/m", "property": "Seebeck coefficient against doping and temperature", "of": {"carriers": "electrons"}, "method": {"name": "Boltzmann equation at a constant relaxation time, on HSE06's bands with spin–orbit coupling, as our own script fitted them to its levels and r²SCAN's", "program": "The DFT code and BoltzTraP2 26.3.1", "known_error": "In our only tests with gaps over 1 eV in r²SCAN, on three oxides and TiCoSb, whose gaps reach 2.2 eV, it fell short of all 14 measured coefficients, typically by a third."}, "notes": ["BoltzTraP2 interpolated the bands from 86 k-points that symmetry leaves distinct, and misses further points near the edges by about 1 meV.", "Each mass is that of one parabolic band with as many electrons and the same conductivity or Seebeck coefficient.", "The values without an axis are for grains of all orientations side by side. In so low a symmetry the axes are the conductivity's principal ones, which are found anew at each doping and temperature.", "While one sign of carrier conducts, the coefficient depends on how the relaxation time changes with energy, and not on its length. The second set of values has scattering in proportion to the density of states, which in doped crystals missed measurements by more, nearly always falling short, and sometimes had the wrong sign.", "The highest power factor is sought among the dopings of 10¹⁷ to 10²¹ per cm³ that give the coefficient the carriers' own sign, and leave the Fermi level within 0.5 eV of the gap.", "Doping only moves the Fermi level in the static crystal's bands, which is crude at 10²¹ per cm³. Phonon drag and polarons are left out, and whether the crystal can be so doped or so heated isn't calculated.", "The remaining notes are on the crystal's structure and ground state.", "The gap of a halide in r²SCAN is typically 25 to 35% too narrow, by our tests."], "values": {"net_doping_per_cm3": [1e+18, 1e+19, 1e+20, 1e+21], "seebeck_coefficient_microvolt_per_K": {"300 K": [-488, -292, -120, -31], "600 K": [-580, -382, -194, -56], "900 K": [-632, -435, -242, -77]}, "seebeck_coefficient_with_scattering_by_density_of_states_microvolt_per_K": {"300 K": [-435, -242, -81, -7], "600 K": [-524, -327, -143, -12], "900 K": [-574, -377, -185, -24]}, "seebeck_coefficient_by_axis_microvolt_per_K": {"best conducting": {"300 K": [-488, -293, -120, -34], "600 K": [-582, -385, -197, -66], "900 K": [-638, -441, -248, -91]}, "second": {"300 K": [-489, -294, -121, -29], "600 K": [-580, -382, -194, -51], "900 K": [-631, -433, -240, -68]}, "third": {"300 K": [-486, -291, -118, -28], "600 K": [-576, -378, -190, -48], "900 K": [-626, -428, -235, -65]}}, "conductivity_over_relaxation_time_1e18_per_ohm_m_s": {"300 K": [0.029, 0.28, 2.7, 21], "600 K": [0.026, 0.26, 2.6, 19], "900 K": [0.024, 0.24, 2.3, 17]}, "conductivity_over_relaxation_time_by_axis_1e18_per_ohm_m_s": {"best conducting": {"300 K": [0.032, 0.32, 3.1, 24], "600 K": [0.03, 0.3, 2.9, 23], "900 K": [0.027, 0.27, 2.7, 21]}, "second": {"300 K": [0.032, 0.32, 3.1, 23], "600 K": [0.03, 0.3, 2.9, 22], "900 K": [0.027, 0.27, 2.6, 19]}, "third": {"300 K": [0.022, 0.22, 2.1, 14], "600 K": [0.02, 0.2, 1.9, 13], "900 K": [0.018, 0.17, 1.7, 12]}}, "fermi_level_above_the_conduction_band_bottom_eV": {"300 K": [-0.08, -0.02, 0.07, 0.32], "600 K": [-0.22, -0.1, 0.04, 0.31], "900 K": [-0.38, -0.2, -0.01, 0.28]}, "conductivity_mass_in_electron_masses": {"300 K": [0.99, 0.99, 1.0, 1.4], "600 K": [1.1, 1.1, 1.1, 1.5], "900 K": [1.2, 1.2, 1.2, 1.6]}, "seebeck_mass_in_electron_masses": {"300 K": [0.96, 0.96, 0.97, 1.0], "600 K": [0.98, 0.98, 0.99, 0.95], "900 K": [0.98, 0.98, 0.98, 0.89]}, "highest_power_factor_over_relaxation_time_1e10_W_per_m_K2_s": {"300 K": 4.0, "600 K": 10, "900 K": 16}, "doping_at_that_power_factor_per_cm3": {"300 K": 8e+19, "600 K": 2e+20, "900 K": 3e+20}, "seebeck_coefficient_at_that_power_factor_microvolt_per_K": {"300 K": -137, "600 K": -142, "900 K": -159}, "gap_of_these_bands_eV": 6.41}, "structure": {"cell": {"a": 6.434, "b": 6.782, "c": 7.307, "beta": 105.86}, "sites": [["La", "2e", 0.0855, 0.25, 0.415], ["Sb", "2e", 0.6945, 0.25, 0.8082], ["F", "2e", 0.4591, 0.25, 0.9086], ["F", "2e", 0.5089, 0.25, 0.5567], ["F", "2e", 0.8826, 0.25, 0.0611], ["F", "2e", 0.9497, 0.25, 0.7239], ["F", "4f", 0.1967, 0.5255, 0.6045], ["F", "4f", 0.2839, 0.0296, 0.2035]], "relaxed_in": "r²SCAN", "starting_structure": "a guess, made by putting other elements into another crystal's structure, and relaxing or resizing it with learned potentials"}, "ground_state": {"method": "r²SCAN", "program": "dft", "energy_above_hull_meV_per_atom": 0, "magnetic_order": "none"}, "notes_on_the_results": {"notes": ["The bands are r²SCAN's, corrected by a fit to HSE06's own levels at 38 k-points. Near the edges the fit misses a point that is left out of it by about 1 meV, on average.", "The bands have a gap of 6.41 eV, against a gap of 5.07 eV in r²SCAN with spin–orbit coupling. HSE06 places f bands only roughly, so these results would be unreliable if the narrow f bands of La lay near a band edge, which this calculation doesn't tell.", "Within 0.3 eV of their bottom, the conduction bands have minima at Γ (one valley)."]}, "run_times": {"this_property": ["r²SCAN+SOC single point with band energies, 3 runs (20 atoms, 36 k-points): from 18 s (bands at 8 k-points) to 86 s (bands at 78 k-points) on 16 vCPUs (Intel Xeon), summing to 2.8 min.", "Gaussian-process model of a hybrid's correction to the bands, 3 runs: 2 s each on 4 vCPUs (AMD EPYC), summing to 6 s.", "HSE06+SOC single point with band energies, 3 runs (20 atoms, 18 k-points, light settings): from 79 s (bands at 9 k-points) to 1.9 min (bands at 12 k-points) on 32 vCPUs (Intel Xeon), summing to 4.8 min.", "BoltzTraP2, band interpolation and Boltzmann transport (20 atoms, 13 bands, 86 irreducible k-points): 5 s on 4 vCPUs (AMD EPYC).", "BoltzTraP2, band interpolation and search for valleys (20 atoms, 13 bands, 86 irreducible k-points): 3 s on 4 vCPUs (AMD EPYC).", "Together these used 3.3 vCPU-hours."]}}